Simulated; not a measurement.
{"formula": "Ba2AlTaO6", "space_group": "Fm-3m", "property": "lattice thermal conductivity", "of": {"temperature_K": 600}, "method": {"name": "the phonons' Boltzmann equation with three-phonon, four-phonon and isotope scattering, and wave-like tunnelling between branches, on forces from r²SCAN", "program": "The DFT code, phono3py 4.13 and FourPhonon 1.3, with our own scripts for the force constants", "known_error": "In our test of r²SCAN near 300 K on 7 crystals with such strongly damped phonons, it was typically a factor of 1.4 from the measured value, and mostly too low."}, "notes": ["The crystal is taken as perfectly ordered, and any mixing of its elements on one kind of site, as in a solid solution, would usually lower the conductivity, and greatly if their masses differ widely.", "The conductivity is a mean over directions, for the perfect lattice as it is at 0 K, whether or not that survives to this temperature.", "The force constants were fitted to the forces in 52 randomly displaced supercells, with Born charges found by perturbation theory with r²SCAN.", "The strongest bonds set the cubic forces' share, which says little of a loosely held atom.", "The carriers' medians are weighted by the heat that each mode carries, and that of the free path needn't be the product of the other two. These medians follow whichever modes still carry the heat, so more scattering can raise them.", "Branches are counted from the lowest at each wavevector.", "The phonons' mesh has 729 wavevectors, and a listed mode's share of the heat is that of all its equivalent wavevectors together. The modes nearest Γ also stand for the longer waves that the mesh misses, so their shares, and those of the lowest frequencies, depend on the mesh.", "Tunnelling between branches is in the conductivity, and is left out of the shares of the heat and of the medians.", "Wavevectors q are in the reciprocal axes of the conventional cell.", "The values leave out spin–orbit coupling.", "The remaining notes are on the crystal's structure and ground state.", "In a wide-gap oxide of Ti, V, Nb, Ta, Mo or W, the gap in r²SCAN is typically 0 to 15% below the measured edge of absorption, by our tests.", "With spin–orbit coupling a gap in r²SCAN is usually too narrow, so it needn't be nearer the real one than the gap without."], "caution": "Some of these results are doubtful; see the notes after them.", "structure": {"cell": {"a": 7.974}, "sites": [["Ba", "8c", 0.25, 0.25, 0.25], ["Al", "4a", 0, 0, 0], ["Ta", "4b", 0.5, 0.5, 0.5], ["O", "24e", 0.2479, 0, 0]], "relaxed_in": "r²SCAN", "starting_structure": "a calculated one from the Alexandria database"}, "values": {"conductivity_W_per_m_K": 4.2, "isotopically_pure_conductivity_W_per_m_K": 4.2, "conductivity_in_100_nm_grains_W_per_m_K": 3.3, "frequency_below_which_heat_is_carried_in_100_nm_grains_cm-1": {"50%": 90, "90%": 341}, "percent_of_heat_by_the_lowest_three_branches_in_100_nm_grains": 63, "lattice_thermal_diffusivity_mm2_per_s": 1.4, "isochoric_heat_capacity_MJ_per_m3_K": 3.06, "heat_carriers": {"median_free_path_nm": 20, "median_speed_km_per_s": 3.3, "median_lifetime_ps": 5.3, "percent_of_heat_capacity_that_carries_half_the_heat": 0.77}, "frequency_below_which_heat_is_carried_cm-1": {"50%": 75, "90%": 316}, "percent_of_heat_by_frequency_cm-1": {"0 to 50": 19, "50 to 100": 49, "100 to 150": 9, "150 to 200": 4, "200 to 250": 3, "250 to 300": 4, "300 to 350": 5, "350 to 400": 3, "over 400": 4}, "percent_of_heat_by_branch": {"1": 20, "2": 27, "3": 25, "4": 1, "5": 2, "6": 2, "7 to 30": 22}, "modes_that_carry_the_most_heat": [{"branch": 3, "at": "q = (1/9, 1/9, 1/9)", "equivalent_wavevectors": 8, "frequency_cm-1": 55, "speed_km_per_s": 6.5, "lifetime_ps": 15, "percent_of_heat": 11.5}, {"branch": 2, "at": "q = (2/9, 0, 0)", "equivalent_wavevectors": 6, "frequency_cm-1": 39, "speed_km_per_s": 3.9, "lifetime_ps": 35, "percent_of_heat": 6.7}, {"branch": 1, "at": "q = (2/9, 0, 0)", "equivalent_wavevectors": 6, "frequency_cm-1": 39, "speed_km_per_s": 3.9, "lifetime_ps": 35, "percent_of_heat": 6.7}, {"branch": 2, "at": "q = (2/9, 2/9, 0)", "equivalent_wavevectors": 12, "frequency_cm-1": 54, "speed_km_per_s": 3.6, "lifetime_ps": 18, "percent_of_heat": 5.0}, {"branch": 3, "at": "q = (1/3, 1/9, 1/9)", "equivalent_wavevectors": 24, "frequency_cm-1": 94, "speed_km_per_s": 5.3, "lifetime_ps": 3.8, "percent_of_heat": 4.0}, {"branch": 3, "at": "q = (2/9, 2/9, 0)", "equivalent_wavevectors": 12, "frequency_cm-1": 84, "speed_km_per_s": 5.7, "lifetime_ps": 5.8, "percent_of_heat": 3.8}, {"branch": 2, "at": "q = (1/3, 1/9, 1/9)", "equivalent_wavevectors": 24, "frequency_cm-1": 59, "speed_km_per_s": 3.3, "lifetime_ps": 8.2, "percent_of_heat": 3.4}, {"branch": 2, "at": "q = (1/9, 1/9, 1/9)", "equivalent_wavevectors": 8, "frequency_cm-1": 28, "speed_km_per_s": 3.3, "lifetime_ps": 13, "percent_of_heat": 2.5}], "heat_capacity_weighted_anharmonic_linewidth_percent_of_frequency": 4.2, "cubic_forces_at_classical_thermal_displacements_percent_of_harmonic": 18, "four_phonon_percent_of_heat_carrying_phonons_scattering": 8, "tunnelling_percent_of_conductivity": 13}, "ground_state": {"method": "r²SCAN", "program": "dft", "energy_above_hull_meV_per_atom": 0, "magnetic_order": "none"}, "notes_on_the_results": {"notes": ["The conductivity would be 9% higher without four-phonon scattering, and unchanged in the relaxation-time approximation.", "Our own correction for the longest sound waves, which phono3py's mesh samples poorly, gives 14% of the conductivity.", "The grains' walls are taken to scatter every phonon. The conductivity in grains includes 0.55 W/(m K) of tunnelling, which was calculated again with the walls' scattering added to the modes' widths.", "Tunnelling isn't calculated again for the mean values without four-phonon scattering and with one isotope of each element, but is held at 0.55 W/(m K).", "By the fitted force constants, the lowest optical mode at Γ is 141 cm⁻¹, with 100% of its kinetic energy on Ba; and the lowest mode of the waves that double the cell, at L, is 92 cm⁻¹, moving the atoms mostly across the wavevector, with 60% of its kinetic energy on Ba and 33% on Ta. A mode can be low because its atoms are heavy, so these shares needn't show which atom is held most loosely.", "At 600 K its phonons are strongly damped. Heat then also shifts their frequencies, which is left out, and can change the value by a third or more.", "A separate calculation of its harmonic spectrum, by frozen waves, found no imaginary mode at its own wavevectors."]}, "run_times": {"this_property": ["Drawing of randomly displaced supercells: 1 s on 4 vCPUs (AMD EPYC).", "r²SCAN single point, 40 runs: from 9 s (30 atoms, 12 k-points) to 27 s (50 atoms, 2×2×2 k-mesh) on 4 vCPUs (AMD EPYC), summing to 11 min.", "r²SCAN single point, 16 runs (50 atoms): from 7 s to 11 s (both of those: 9 k-points) on 16 vCPUs (AMD EPYC), summing to 2.2 min.", "r²SCAN DFPT permittivity and Born charges with their ground state (10 atoms, 4×4×4 k-mesh, further k-points of its own for the field's response): 13 s on 4 vCPUs (AMD EPYC).", "phono3py and FourPhonon, phonon Boltzmann transport with three-phonon scattering and randomly sampled four-phonon processes, after a fit of force constants to given forces (10 atoms, 729 three-phonon q-points): 53 s on 16 vCPUs (Intel Xeon).", "Together these used 96 vCPU-minutes."]}}